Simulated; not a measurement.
{"material": "amorphous Hf₅₇Al₃₆Zr₇ oxide", "nominal_atomic_percent": {"Al": 12.77, "Hf": 20.21, "O": 64.54, "Zr": 2.48}, "how_its_cells_were_made": "The learned potential PET-MAD-S 1.6 cooled 6 melts of about 102 atoms (starting temperature 3900 to 4500 K) at 86 to 99 K/ps, with its pressure corrected to DFT's, to 45% of their starting temperature, and then to 300 K in a few ps. VASP, in r²SCAN+rVV10 without spin, then relaxed each glass's atoms and volume at 0 K. Springs kept the hot anions from pairing. So fast a quench leaves more disorder than a real glass has, and the composition may really crystallise or unmix.", "cell": "Number 3 of 6. One cell's values scatter about the glass's.", "atoms_in_the_cell": {"Al": 12, "Hf": 20, "O": 64, "Zr": 3}, "structure": {"method": "A learned potential's quench, last relaxed in r²SCAN+rVV10 by our DFT code.", "cubic_cell_side_angstrom": 10.462, "positions_angstrom": {"Al": [[2.54, 7.85, 9.33], [7.05, 4.93, 3.12], [5.36, 7.57, 8.38], [1.24, 3.03, 2.46], [10.2, 5.59, 2.6], [2.28, 0.25, 2.41], [7.51, 9.82, 9.27], [4.29, 4.53, 7.65], [0.65, 8.33, 1.44], [9.7, 4.01, 5.25], [3.61, 1.97, 4.63], [5.33, 6.75, 5.59]], "Hf": [[1.73, 7.79, 4.25], [7.32, 2.28, 4.3], [7.81, 7.15, 0.94], [5.76, 4.61, 10.21], [8.16, 6.5, 7.63], [10.36, 9.01, 7.39], [3.52, 1.93, 10.1], [2.57, 4.71, 5.07], [0.72, 5.65, 7.51], [1.98, 2.22, 7.46], [4.45, 6.41, 2.37], [0.3, 0.63, 4.95], [5.22, 9.82, 4.01], [3.21, 9.55, 6.57], [6.62, 1.9, 1.17], [2.07, 5.02, 10.38], [9.34, 4.09, 10.33], [5.52, 1.75, 7.04], [10.25, 1.1, 10.18], [8.72, 1.41, 7.31]], "O": [[7.33, 2.49, 6.43], [7.42, 3.46, 0.15], [9.03, 7.75, 6.21], [9.25, 2.48, 8.94], [6.6, 6.15, 6.62], [5.66, 5.84, 3.91], [0.33, 4.29, 3.67], [1.13, 9.2, 5.68], [6.15, 8.21, 4.92], [0.38, 1.0, 7.12], [9.69, 9.82, 3.71], [6.96, 0.54, 8.01], [0.13, 10.16, 1.1], [5.97, 0.14, 2.18], [0.36, 5.14, 1.04], [5.38, 0.82, 10.18], [7.07, 0.13, 4.55], [9.11, 10.19, 6.13], [3.66, 0.62, 3.45], [7.05, 8.21, 8.37], [4.66, 8.36, 2.35], [1.87, 9.01, 8.17], [4.06, 5.54, 6.14], [9.33, 5.03, 6.73], [3.66, 1.1, 8.09], [1.09, 3.84, 6.3], [5.11, 5.85, 8.73], [8.5, 5.56, 2.18], [3.08, 0.3, 0.84], [6.83, 8.85, 0.27], [2.76, 3.26, 3.71], [1.37, 6.36, 5.7], [1.82, 9.07, 2.66], [3.01, 3.75, 8.85], [4.26, 8.34, 9.61], [6.22, 5.81, 1.42], [7.76, 8.3, 2.76], [8.18, 1.47, 2.59], [8.07, 0.6, 0.19], [4.44, 7.98, 6.98], [10.17, 2.64, 1.04], [6.44, 3.3, 2.74], [3.59, 3.16, 6.37], [5.5, 3.37, 8.33], [1.07, 1.37, 3.11], [8.12, 4.25, 4.41], [0.44, 4.45, 9.09], [1.8, 7.48, 0.39], [2.32, 1.09, 5.64], [8.02, 5.81, 9.7], [2.85, 6.14, 3.55], [4.91, 3.06, 0.63], [3.49, 8.65, 4.76], [9.49, 8.03, 0.76], [3.87, 5.54, 0.66], [9.5, 2.21, 5.23], [5.36, 2.2, 4.91], [2.36, 6.24, 8.61], [9.31, 10.07, 8.78], [1.53, 1.59, 9.39], [2.27, 3.22, 0.98], [0.27, 7.18, 2.95], [10.17, 7.2, 8.29], [4.81, 0.07, 5.99]], "Zr": [[4.87, 9.61, 0.7], [8.09, 8.86, 4.81], [8.59, 10.03, 1.98]]}}, "density": {"method": "The volume that VASP's r²SCAN+rVV10 gave after the learned potential's quench.", "known_error": "It was 4% from the measured density (root mean square) in 45 oxide glasses and dense films.", "g_per_cm3": 7.53}, "thermal_conductivity": {"method": "Calculated by the harmonic theory of Allen and Feldman, in r²SCAN+rVV10 without spin, by our plane-wave PAW DFT code. That relaxed the cell's atoms again at its volume, to 0.003 eV/Å, and found its force constants by perturbation theory, at 500 eV and Γ. They were interpolated to 4×4×4 wavevectors, with the long-ranged forces of the Born charges. A mode's diffusivity sums its couplings to the others by the heat flux, and we gave that sum's delta function a Gaussian's standard deviation of 1.3 meV, which is four spacings of the lower half of the modes. The modes have Bose–Einstein statistics, and the structure is frozen at every temperature. Anharmonicity, the long free paths of sound waves, any electrons' heat and a film's interfaces are left out.", "known_error": "It usually reads low, and it failed its check on films. For about 55 bulk oxide glasses at room temperature, it gave a median 0.8 of the measured value, and 0.65 to 1.1 for eight in ten. About a quarter of those were measured as diffusivities, which we multiplied by our own heat capacities. For 19 oxide and nitride films the median was 0.8 too, but that range was 0.5 to 1.6, and it predicted the changes between one laboratory's films no better than assuming none. In–Zn and In–Ga–Zn oxides read 0.45 to 0.75, and no oxide of Hf or Zr could be checked. Other temperatures are nearly unchecked, and the cold values can be much lower still, as Si₃N₄'s was at 100 K.", "at_300_k_w_per_m_k": 0.923, "along_x_y_and_z_at_300_k_w_per_m_k": [0.927, 0.899, 0.943], "by_temperature_w_per_m_k": {"100 K": 0.401, "150 K": 0.587, "200 K": 0.734, "250 K": 0.843, "300 K": 0.923, "400 K": 1.03, "500 K": 1.08, "600 K": 1.12}}, "dielectric_response": {"method": "Perturbation theory in r²SCAN+rVV10 by our DFT code, on a shifted 2×2×2 mesh, with the ions' part from the harmonic modes at Γ. One soft mode can dominate that part in a cell.", "known_error": "These weren't themselves checked against measurements. In 356 oxide cells both constants were a median 2% above those of a method in VASP, whose static constant erred by about 25% against measured oxides. That one was 1.6 to 1.8 times too high for five of nine films with much La or Zr, and only 0.4 to 0.6 of the four highest measured constants, those of Nb₂O₅, SrTa₂O₆, LaLuO₃ and a bismuth borate.", "electronic_dielectric_constant": 3.99, "static_dielectric_constant": 18.6, "mean_born_charges_e": {"Al": 3.09, "Hf": 4.84, "O": -2.32, "Zr": 4.84}}, "run_times": ["r²SCAN+rVV10 relaxation, perturbation theory with a field and Allen–Feldman sums in our DFT code (99 atoms): 666 s on 16 vCPUs (AMD EPYC)."]}